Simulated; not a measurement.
{"formula": "BaAu9Sb2", "space_group": "R-3m", "property": "Mössbauer parameters", "of": {"nucleus": "121Sb"}, "method": {"name": "r²SCAN", "program": "dft", "known_error": "In our tests its isomer shifts missed 16 measured ones by 0.5 mm/s on average, and its quadrupole couplings missed 83 measured ones of various elements, three of them Sb's, by 10% in the median."}, "notes": ["The parameters are for atoms at rest. Velocities are for the γ ray of 37.13 keV. The coupling is eQVzz, for the ground level's tabulated quadrupole moment Q of −543 mb (Stone, IAEA, INDC(NDS)-0833, 2021).", "The isomer shift is against InSb, from the density at the nucleus by a straight line that is fitted to the measured shifts of 16 sites. In our tests that line put InSb itself at +0.47 mm/s, and not at zero. How well it ranks similar crystals hasn't been tested.", "Spin–orbit coupling is left out, which can move the gradients at and beside Au and Sb. In our tests it moved some heavy elements' by next to nothing, and Bi's in Bi₂Se₃ by over half."], "caution": "The crystal's structure or ground state is in some doubt; see the notes after the results.", "structure": {"cell": {"a": 6.046, "c": 26.605}, "sites": [["Ba", "3a", 0, 0, 0], ["Au", "3b", 0, 0, 0.5], ["Au", "6c", 0, 0, 0.3306], ["Au", "18h", 0.1752, 0.8248, 0.2523], ["Sb", "6c", 0, 0, 0.1784]], "relaxed_in": "r²SCAN", "starting_structure": "a calculated one from the Alexandria database"}, "values": {"sites": {"Sb": {"isomer_shift_mm_per_s": -3.35, "quadrupole_coupling_mm_per_s": 3.1, "Vzz_1e21_V_per_m2": -7.06, "asymmetry": 0, "Vzz_axis": "along c"}}}, "ground_state": {"method": "r²SCAN", "program": "dft", "energy_above_hull_meV_per_atom": 91, "magnetic_order": "none"}, "notes_on_the_results": {"notes": ["By Löwdin's projections, Sb's valence shell holds 1.89 s and 3.33 p electrons, of which the p orbital along the axis of Vzz holds 1.14 electrons, and the two across it 1.10 each on average. These counts move charge from anions to cations, so they compare only between sites with like neighbours, and to about 0.03 electron. In our tests an imbalance of under 0.2 electron followed the gradient poorly. In a few test crystals an s electron was worth about −19 mm/s of shift, and a p electron +1.", "The remaining notes are on the crystal's structure and ground state.", "The crystal's relaxation moved far from the starting structure."]}, "run_times": {"this_property": ["r²SCAN single point with electric field gradients (12 atoms, 864 k-points): 10 s on 16 vCPUs (AMD EPYC).", "r²SCAN single point with electric field gradients (12 atoms, 320 k-points): 48 s on 4 vCPUs (Intel Xeon).", "r²SCAN single point (12 atoms, 392 k-points): 85 s on 4 vCPUs (Intel Xeon).", "Together these used 12 vCPU-minutes."]}}